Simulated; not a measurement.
{"formula": "CrZn2Al8", "space_group": "C2/m", "property": "magnetic ordering temperature, exchange couplings and magnons", "method": {"name": "r²SCAN linear response, with a classical Monte Carlo", "program": "The DFT code and UppASD 6.0.2"}, "notes": ["These values belong to the calculated collinear order, which may well not be the real one, and another order would have others.", "The spins are turned slightly, with all the electrons free to relax, and the energy is mapped on E = −Σ J e·e over pairs of unit vectors, so a positive J favours parallel spins.", "The Curie–Weiss temperature is much rougher than an ordering temperature, and can have the wrong sign where couplings compete.", "A coupling's neighbours are the number of such pairs that an atom of its first site has, on average.", "The remaining notes are on the crystal's structure and ground state.", "r²SCAN puts the magnetic metals Cr, Fe and Co too low in energy beside many of their compounds, so one that has been made can seem unstable, most of all where that element is among its competing phases.", "r²SCAN can give a metal moments that are too large, or that the real one lacks, and can choose the wrong order."], "caution": "Some of these results are doubtful; see the notes after them.", "structure": {"cell": {"a": 14.123, "b": 3.91, "c": 6.319, "beta": 104.3}, "sites": [["Cr", "2a", 0, 0, 0], ["Zn", "4i", 0.279, 0, 0.3779], ["Al", "4i", 0.0915, 0, 0.438], ["Al", "4i", 0.1801, 0, 0.9039], ["Al", "4i", 0.3643, 0, 0.8293], ["Al", "4i", 0.4562, 0, 0.2722]], "relaxed_in": "r²SCAN", "starting_structure": "a calculated one from the Alexandria database"}, "values": {"curie_temperature_K": 400, "mean_field_temperature_K": 534, "curie_weiss_temperature_K": 534, "model_keeps_the_order": true, "magnon_bandwidth_meV": 196, "mean_spins_with_what_they_induce_μB": {"Cr": 2.67}, "chief_couplings": [{"pair": "Cr–Cr", "distance_Å": 3.91, "neighbours": 2, "J_meV": 28.2}, {"pair": "Cr–Cr", "distance_Å": 6.32, "neighbours": 2, "J_meV": 18.9}, {"pair": "Cr–Cr", "distance_Å": 7.43, "neighbours": 4, "J_meV": 3.9}, {"pair": "Cr–Cr", "distance_Å": 7.82, "neighbours": 2, "J_meV": 6.0}, {"pair": "Cr–Cr", "distance_Å": 10.11, "neighbours": 4, "J_meV": 3.5}, {"pair": "Cr–Cr", "distance_Å": 12.09, "neighbours": 4, "J_meV": 5.1}]}, "ground_state": {"method": "r²SCAN", "program": "dft", "energy_above_hull_meV_per_atom": 56, "magnetic_order": "ferromagnetic", "kind_of_order_is_decided_in_this_method": false}, "notes_on_the_results": {"notes": ["In this calculation it is a metal.", "All of one atom's couplings add up to: Cr +138 meV. The model fades them out between 12 and 24 Å, and each sum is of the faded ones, though the chief couplings are given whole.", "In the model this order is stable against every small turn, so no spiral, canting or other order lies lower. But the DFT code, with all the couplings that its k-mesh gives and none faded out, warned that the order is unstable. So it is doubtful that the order holds, though the model keeps it.", "The magnons are from linear spin-wave theory without anisotropy, and the stiffness D of ħω = Dq² is 697 meV Å², the geometric mean of three principal values that run from 380 to 1600. That is an exchange stiffness A of 4.4 pJ/m. But the long waves depend too much on distant couplings for that to be given as a value. The higher magnons would be broadened by the electrons' spin flips.", "The response is on a k-mesh of 600 points, with a smearing of 0.1 eV.", "A metal's distant couplings converge slowly. In our test on 142 metals of up to 16 atoms, by the force theorem, a k-mesh 1.5 times as fine, with the couplings faded out by 36 Å, changed the mean-field temperature by a median 1%. It changed those stiffnesses and magnon speeds that we would give as values by a median 3%, and one in ten by over 14%, and it reversed the order's stability against small turns in 9 of the metals.", "The remaining notes are on the crystal's structure and ground state.", "The magnetic order is undecided, since the lowest states are too close to rank with confidence."]}, "run_times": {"this_property": ["r²SCAN single point (11 atoms, 96 k-points, spin-polarised, light settings): 21 s on 4 vCPUs (Intel Xeon).", "r²SCAN single point with exchange couplings (11 atoms, 600 k-points, spin-polarised): 9.5 min on 8 vCPUs (Intel Xeon).", "UppASD, classical Heisenberg Monte Carlo temperature scan with the model's ground state and spin waves (1 spin and 173 couplings per cell, supercells of some thousands of spins): 6.2 min on 2 vCPUs (Intel Xeon).", "Together these used 90 vCPU-minutes."]}}